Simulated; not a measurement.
{"formula": "Rb3LaU2S6", "space_group": "C2/m", "property": "Bader charges", "method": {"name": "r²SCAN+rVV10, with Bader's analysis of the density", "program": "our DFT code", "known_error": "In our tests on over 100 crystals, our DFT code's and VASP's mean charges of an element differed by 0.01 e in the median, and by about 0.3 e at most, in perchlorates, where our DFT code's match a calculation with all the electrons."}, "notes": ["A Bader charge is not an oxidation state: in a salt it's usually smaller, and in an alloy it also counts how the atoms share the space.", "Our own script averages the atoms' charges, and gives any maximum of the density on a bond between two like atoms of a non-metal or metalloid to those atoms.", "The values leave out spin–orbit coupling.", "The remaining notes are on the crystal's structure and ground state.", "A partly filled 5f shell has several states in r²SCAN, and a calculation can end in one that is up to 0.1 eV per atom above the lowest, with another gap and another ranking of the magnetic orders.", "The ground state's moments on uranium are the spins alone, without the orbital moments that spin–orbit coupling brings. The real moments on uranium, and their order, may be quite different, or they may vanish.", "r²SCAN puts the filled 5f levels of uranium too high and the empty ones too low, so the real gap may be much wider than r²SCAN's.", "r²SCAN+rVV10 can choose the wrong magnetic order, or give one to a crystal that really has none."], "structure": {"cell": {"a": 7.286, "b": 12.64, "c": 7.991, "beta": 107.79}, "sites": [["Rb", "2a", 0, 0, 0], ["Rb", "4g", 0, 0.335, 0], ["La", "2d", 0, 0.5, 0.5], ["U", "4h", 0, 0.1668, 0.5], ["S", "4i", 0.2251, 0, 0.698], ["S", "8j", 0.2365, 0.3298, 0.6994]], "relaxed_in": "r²SCAN+rVV10", "starting_structure": "a calculated one from the Alexandria database"}, "values": {"mean_charges_e": {"Rb": 0.79, "La": 1.88, "U": 1.94, "S": -1.36}, "mean_basin_volumes_Å3": {"Rb": 28.0, "La": 21.7, "U": 22.0, "S": 33.5}}, "ground_state": {"method": "r²SCAN+rVV10", "program": "our DFT code", "energy_above_hull_meV_per_atom": 0, "magnetic_order": "ferromagnetic"}, "run_times": {"this_property": ["Our DFT code, r²SCAN+rVV10 single point with Bader charges (12 atoms, 384 k-points, spin-polarised): 20 min on 16 vCPUs (Intel Xeon)."]}}